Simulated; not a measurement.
{"formula": "Ba2CaCuCr2F14", "space_group": "C2/c", "property": "electric field gradients and quadrupole couplings", "method": {"name": "r²SCAN+U (U = 3 eV on Cu and 1 eV on Cr)", "program": "dft", "known_error": "In our tests on 74 crystals, none a known magnet or with a U, 83 quadrupole couplings lay typically 10% from the measured ones, but small ones can be far off, and in four salts with nearly degenerate d orbitals Fe's Mössbauer splittings were mostly 1.6 to 3 times too large."}, "notes": ["The gradients are for atoms at rest. Vzz is the tensor's principal value of largest size. A coupling is the size of eQVzz/h, for the isotope's tabulated quadrupole moment Q (Stone, IAEA, INDC(NDS)-0833, 2021). A site's number counts its element's sites in the structure's order.", "The gradients are those of the magnetic state, whose order, uneven filling of the orbitals or slight distortion can give a site a gradient or an asymmetry that the structure's symmetry forbids. Where it makes a site's atoms differ, the largest is given. An NQR line leaves out the hyperfine field of that order, which would split it.", "The remaining notes are on the crystal's structure and ground state.", "In our tests on five chlorides and bromides, the gap in r²SCAN with a U was up to 1.5 eV too narrow. We have tested no fluoride, whose gap may be several eV too narrow.", "r²SCAN+U can choose the wrong magnetic order, or give one to a crystal that really has none."], "caution": "The crystal's structure or ground state is in some doubt; see the notes after the results.", "structure": {"cell": {"a": 13.777, "b": 5.326, "c": 14.718, "beta": 91.54}, "sites": [["Ba", "8f", 0.1901, 0.4389, 0.1201], ["Ca", "4e", 0, 0.9242, 0.25], ["Cu", "4a", 0, 0, 0], ["Cr", "8f", 0.1208, 0.4827, 0.3758], ["F", "8f", 0.0092, 0.4284, 0.6562], ["F", "8f", 0.0545, 0.0632, 0.1156], ["F", "8f", 0.085, 0.2952, 0.4816], ["F", "8f", 0.1233, 0.204, 0.2941], ["F", "8f", 0.132, 0.2279, 0.9533], ["F", "8f", 0.1598, 0.3025, 0.7778], ["F", "8f", 0.2478, 0.0777, 0.5918]], "relaxed_in": "r²SCAN+U (U = 3 eV on Cu and 1 eV on Cr)", "starting_structure": "a measured one from the Crystallography Open Database"}, "values": {"sites": {"Ba": {"Vzz_1e21_V_per_m2": 5.2, "asymmetry": 0.3, "isotope": "137Ba", "quadrupole_coupling_size_MHz": 29.7, "highest_NQR_line_MHz": 15.1}, "Ca": {"Vzz_1e21_V_per_m2": 2.57, "asymmetry": 0.75, "isotope": "43Ca", "quadrupole_coupling_size_MHz": 2.54, "highest_NQR_line_MHz": 0.511}, "Cu": {"Vzz_1e21_V_per_m2": -20.7, "asymmetry": 0.69, "Vzz_axis": "at 88° to its shortest bond (to F)", "isotope": "63Cu", "quadrupole_coupling_size_MHz": 110, "highest_NQR_line_MHz": 59.3}, "Cr": {"Vzz_1e21_V_per_m2": -2.13, "asymmetry": 0.78, "isotope": "53Cr", "quadrupole_coupling_size_MHz": 7.71, "highest_NQR_line_MHz": 4.23}, "F1": {"Vzz_1e21_V_per_m2": 7.73, "asymmetry": 0.44}, "F2": {"Vzz_1e21_V_per_m2": 9.16, "asymmetry": 0.41}, "F3": {"Vzz_1e21_V_per_m2": 9.73, "asymmetry": 0.59}, "F4": {"Vzz_1e21_V_per_m2": 7.04, "asymmetry": 0.11}, "F5": {"Vzz_1e21_V_per_m2": 6.34, "asymmetry": 0.31}, "F6": {"Vzz_1e21_V_per_m2": 6.69, "asymmetry": 0.18}, "F7": {"Vzz_1e21_V_per_m2": 6.82, "asymmetry": 0.27}}}, "ground_state": {"method": "r²SCAN+U", "program": "dft", "energy_above_hull_meV_per_atom": 0, "magnetic_order": "ferrimagnetic", "kind_of_order_is_decided_in_this_method": false}, "notes_on_the_results": {"notes": ["By Löwdin's projections, Cu's d orbitals hold 9.15 electrons, and dxy + dx²−y² − (dxz + dyz)/2 − dz² is −0.73, with z along the axis of Vzz. These counts move charge from anions to cations, so they compare only between sites with like neighbours, and to about 0.03 electron. A positive imbalance makes Vzz more positive, but uneven p orbitals, which aren't counted, often outweigh it.", "The remaining notes are on the crystal's structure and ground state.", "The magnetic order is undecided, since the lowest states are too close to rank with confidence.", "The electrons with a U may settle in several states, and this is the lowest that a search found in this cell."]}, "run_times": {"this_property": ["r²SCAN+U single point with electric field gradients (40 atoms, 80 k-points, spin-polarised): 78 s on 16 vCPUs (AMD EPYC).", "r²SCAN+U single point (40 atoms, 80 k-points, spin-polarised): 83 s on 16 vCPUs (AMD EPYC).", "Together these used 43 vCPU-minutes."]}}